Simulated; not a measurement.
{"formula": "Zn2Ga5Al4", "space_group": "P-1", "property": "optical response and colour of a metal", "method": {"name": "r²SCAN", "program": "dft", "known_error": "In our tests on 21 metals, its reflectance near 633 nm missed the measured one by 4 percentage points in the median, but by 19 to 28 in copper, TiN and AuAl₂, and in an earlier test by 38 in VN."}, "notes": ["The spectrum is that of independent particles, without local fields or spin–orbit coupling. The free electrons' damping isn't calculated, but taken as 0.1 eV. The transitions between bands are smeared by 0.1 eV, and their lifetimes, which would smooth peaks and dips, are left out.", "A reflectance is a flat surface's at normal incidence, and the colour is that of its mirror reflection in daylight. They and ε are means over polarisations. The film is free-standing and has that mean ε, and the sunlight is AM1.5G. The sphere is far smaller than the wavelength, and a value for a range is a mean over photon energy.", "The lowest plasmon is taken as the first energy at which ε₁ rises through zero with an ε₂ under 2, or under 5 if that zero is sharp. The strongest peak of energy loss can lie far higher. Over 8 eV ε₁ often grazes zero, so the plasmon can be many eV wide, and another zero could have counted. Its energy hasn't been tested against measurement.", "The remaining notes are on the crystal's structure and ground state.", "The crystal's structure is within 0.1 Å of space group C2/m."], "values": {"unscreened_plasma_energy_of_free_electrons_eV": 10.1, "least_unscreened_plasma_energy_over_polarisations_eV": 9.77, "polarisation_of_plasmon_and_onset": "none, as they are those of the mean ε", "lowest_plasmon_eV": 14.43, "interband_onset_eV": null, "reflectance_percent": {"450 nm": 92, "550 nm": 92, "633 nm": 92, "650 nm": 92}, "permittivity_at_633_nm": {"ε1": -59, "ε2": 22}, "interband_ε2": {"0.5 eV": 286, "0.75 eV": 115, "1 eV": 65, "1.25 eV": 51, "1.5 eV": 41, "2 eV": 19, "3 eV": 5.5, "5 eV": 1.0}, "plasmonic_quality_−ε1/ε2_at_633_nm": 2.7, "colour_CIELAB": {"L*": 97, "a*": 0, "b*": 0, "C*": 0}, "sunlight_absorbed_by_an_opaque_piece_percent": 8, "daylight_through_a_10_nm_film_percent": 8, "width_of_hyperbolic_range_eV": 0.0, "absorption_of_a_small_sphere_in_water_um2_per_um3": {"400 to 700 nm": 2.1, "700 to 1350 nm": 0.66}, "mean_interband_ε2_from_800_to_2500_nm": 92}, "structure": {"cell": {"a": 2.83, "b": 7.086, "c": 9.413, "alpha": 74.12, "beta": 81.81, "gamma": 89.56}, "sites": [["Zn", "2i", 0.1869, 0.4617, 0.6284], ["Ga", "1a", 0, 0, 0], ["Ga", "2i", 0.0883, 0.7187, 0.8232], ["Ga", "2i", 0.3567, 0.8968, 0.283], ["Al", "2i", 0.2761, 0.183, 0.4477], ["Al", "2i", 0.4493, 0.6381, 0.0987]], "relaxed_in": "r²SCAN", "starting_structure": "a calculated one from the Alexandria database"}, "ground_state": {"method": "r²SCAN", "program": "dft", "energy_above_hull_meV_per_atom": 95, "magnetic_order": "none"}, "notes_on_the_results": {"notes": ["The free electrons' plasma energy is 10.10 eV (10.5 at 26° from b, 10.0 at 4° from a and 9.8 at 42° from c). With the transitions between bands, the lowest plasmon lies at 14.43 eV, where the mean ε₁ rises through zero and ε₂, with the free electrons' part, is 0.16.", "The mean ε₂ of the transitions between bands is already over 1 at 0.3 eV, the lowest energy that is looked at, so no onset is given. A clear window, in which it stays under 1 just above the plasmon, is looked for only where the plasmon lies under 5 eV.", "The absorption of a small sphere of it in water has no strong, clear peak between 0.5 and 5 eV, but rises to 19 μm² per μm³ by 5 eV. The sphere's plasmon needs ε₁ near −3.5 and a small ε₂."]}, "run_times": {"this_property": ["r²SCAN single point with independent-particle optics (11 atoms, 360 k-points, 180-point k-mesh for the optics, 108 bands, k·p interpolation between the k-points): 96 s on 16 vCPUs (AMD EPYC)."]}}